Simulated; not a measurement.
{"formula": "C17H14O", "space_group": "P-1", "property": "Bader charges", "method": {"name": "r²SCAN+rVV10, with Bader's analysis of the density", "program": "our DFT code", "known_error": "In our tests on over 100 crystals, our DFT code's and VASP's mean charges of an element differed by 0.01 e in the median, and by about 0.3 e at most, in perchlorates, where our DFT code's match a calculation with all the electrons."}, "notes": ["Sites are numbered by element in the order of the structure's list, and are given only where an element's atoms differ by 0.05 e or more.", "A Bader charge is not an oxidation state: in a salt it's usually smaller, and in an alloy it also counts how the atoms share the space.", "Our own script averages the atoms' charges, and gives any maximum of the density on a bond between two like atoms of a non-metal or metalloid to those atoms."], "caution": "The crystal's structure or ground state is in some doubt; see the notes after the results.", "structure": {"cell": {"a": 7.968, "b": 8.598, "c": 9.276, "alpha": 86.06, "beta": 76.1, "gamma": 71.72}, "sites": [["C", "2i", 0.0424, 0.2442, 0.4067], ["C", "2i", 0.0655, 0.8369, 0.1942], ["C", "2i", 0.0642, 0.8088, 0.3423], ["C", "2i", 0.088, 0.2109, 0.5547], ["C", "2i", 0.0915, 0.1555, 0.8529], ["C", "2i", 0.1309, 0.7565, 0.5819], ["C", "2i", 0.1179, 0.4052, 0.1809], ["C", "2i", 0.1697, 0.2706, 0.2723], ["C", "2i", 0.2085, 0.7898, 0.4248], ["C", "2i", 0.2333, 0.7415, 0.6994], ["C", "2i", 0.2385, 0.4278, 0.0518], ["C", "2i", 0.2432, 0.203, 0.6002], ["C", "2i", 0.2425, 0.1752, 0.7514], ["C", "2i", 0.3452, 0.1599, 0.2318], ["C", "2i", 0.391, 0.5824, 0.6898], ["C", "2i", 0.4109, 0.3151, 0.0104], ["C", "2i", 0.4631, 0.181, 0.1005], ["H", "2i", -0.0159, 0.494, 0.2135], ["H", "2i", 0.095, 0.1358, 0.9692], ["H", "2i", 0.1395, 0.7535, 0.8086], ["H", "2i", 0.1855, 0.851, 0.1166], ["H", "2i", 0.197, 0.5335, -0.017], ["H", "2i", 0.2879, 0.845, 0.6884], ["H", "2i", 0.345, 0.4747, 0.6945], ["H", "2i", 0.3634, 0.2185, 0.5242], ["H", "2i", 0.3627, 0.1709, 0.7883], ["H", "2i", 0.3859, 0.0547, 0.3012], ["H", "2i", 0.458, 0.576, 0.7806], ["H", "2i", 0.4031, 0.9079, 0.9307], ["H", "2i", 0.492, 0.5765, 0.586], ["H", "2i", 0.5036, 0.3313, 0.908], ["O", "2i", 0.3606, 0.8005, 0.3742]], "relaxed_in": "r²SCAN+rVV10", "starting_structure": "a measured one from the Crystallography Open Database"}, "values": {"mean_charges_e": {"C": 0.03, "H": 0.05, "O": -1.18}, "charges_of_unlike_sites_e": {"C1": -0.04, "C2": -0.02, "C3": -0.05, "C4": -0.04, "C5": -0.04, "C6": -0.04, "C7": -0.04, "C8": -0.02, "C9": 1.02, "C10": 0.05, "C11": -0.04, "C12": -0.03, "C13": -0.05, "C14": -0.05, "C15": -0.02, "C16": -0.05, "C17": -0.04, "H1": 0.06, "H2": 0.05, "H3": 0.0, "H4": 0.06, "H5": 0.05, "H6": 0.03, "H7": 0.01, "H8": 0.09, "H9": 0.09, "H10": 0.09, "H11": 0.02, "H12": 0.04, "H13": 0.02, "H14": 0.07}, "mean_basin_volumes_Å3": {"C": 10.6, "H": 6.5, "O": 17.8}}, "ground_state": {"method": "r²SCAN+rVV10", "program": "our DFT code", "energy_above_hull_meV_per_atom": 171, "magnetic_order": "none"}, "notes_on_the_results": {"notes": ["The remaining notes are on the crystal's structure and ground state.", "Its volume ends 9% smaller than in the measured structure from which it began. The calculation leaves out thermal and zero-point expansion.", "In our tests on crystals of molecules, so narrow a gap in r²SCAN+rVV10 was typically 25 to 40% narrower than HSE06's, which may itself be too narrow."]}, "run_times": {"this_property": ["Our DFT code, r²SCAN+rVV10 single point with Bader charges (64 atoms, 75 k-points): 44 s on 16 vCPUs (Intel Xeon)."]}}